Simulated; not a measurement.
{"formula": "Cs3Ta(O2)4", "space_group": "I-42m", "property": "band gap", "method": {"name": "HSE06, without phonons or spin–orbit coupling, but for the values that name the coupling", "program": "dft"}, "notes": ["The change that spin–orbit coupling makes to the gap is from HSE06 made self-consistent with it.", "Coordinates of k are in the reciprocal axes of the conventional cell."], "values": {"band_gap_eV": 5.42, "gap_type": "indirect", "valence_top_at": "zone-boundary point k = (0.5, 0.5, 0.5)", "conduction_bottom_at": "zone-boundary point k = (0, 0, 1)", "least_direct_gap_eV": 5.58, "least_direct_gap_at": "zone-boundary point k = (0, 0, 1)", "band_gap_with_spin_orbit_eV": 5.41, "least_direct_gap_with_spin_orbit_eV": 5.56}, "structure": {"cell": {"a": 7.435, "c": 8.292}, "sites": [["Cs", "2a", 0, 0, 0], ["Cs", "4d", 0, 0.5, 0.25], ["Ta", "2b", 0, 0, 0.5], ["O", "8i", 0.1294, 0.1294, 0.3227], ["O", "8i", 0.1953, 0.1953, 0.4821]], "relaxed_in": "r²SCAN", "starting_structure": "a calculated one from the Materials Project"}, "ground_state": {"method": "r²SCAN", "program": "dft", "energy_above_hull_meV_per_atom": 102, "band_gap_eV": 3.9, "band_gap_with_spin_orbit_eV": 3.9, "magnetic_order": "none"}, "notes_on_the_results": {"on_the_method": {"known_error": "In our tests on 35 oxides of early transition metals to which it gave over 4 eV, HSE06's gap was always wider than the measured one, mostly an edge of absorption, by 1.0 eV on average."}}, "run_times": {"this_property": ["HSE06 single point with band energies, 2 runs (12 atoms): 9 s (3×3×3 k-mesh, bands at 5 k-points) and 10 s (16 k-points, bands at 2 k-points) on 16 vCPUs (AMD EPYC).", "HSE06+SOC single point with band energies (12 atoms, 16 k-points, bands at 2 k-points): 76 s on 16 vCPUs (AMD EPYC).", "Together these used 25 vCPU-minutes."]}}